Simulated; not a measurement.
{"formula": "Li2O", "space_group": "Fm-3m", "property": "relaxed structure and ground state", "method": {"name": "optB88-vdW", "program": "VASP 6.6.1", "in_general": "The crystal is relaxed with density functional theory in VASP, a plane-wave PAW code, using optB88-vdW, a nonlocal van der Waals functional, with spin. DFT starts from a learned potential's guess (PET-MAD or PET-OMat) where that lies near the starting structure, and from the starting structure too where the guess goes far. A few collinear magnetic orders are tried wherever a moment survives, and the relaxation keeps the starting symmetry unless such an order lowers it. All this is at 0 K, for perfectly ordered crystals, without zero-point energy, spin–orbit coupling or a Hubbard U. VASP gives the energies, forces and stresses, and our own optimiser moves the atoms and the cell, with the stress corrected for the finite cutoff."}, "structure": {"cell": {"a": 4.6}, "sites": [["Li", "8c", 0.25, 0.25, 0.25], ["O", "4a", 0, 0, 0]], "relaxed_in": "optB88-vdW", "starting_structure": "a measured one from the Crystallography Open Database", "before_relaxation": {"space_group": "Fm-3m", "cell": {"a": 4.614}, "sites": [["Li", "8c", 0.25, 0.25, 0.25], ["O", "4a", 0, 0, 0]]}}, "values": {"volume_Å3_per_atom": 8.11, "density_g_per_cm3": 2.04, "formation_energy_eV_per_atom": -2.066, "band_gap_eV": 5.18, "least_direct_gap_eV": 5.54, "magnetic_order": "none"}, "measured": ["Measured at an unlisted temperature: a = 4.614 Å (David et al., Journal of the American Chemical Society, 2007; COD 4121514). The relaxed volume is 0.9% smaller."], "notes_on_the_results": {"notes": ["Relaxed Li₂O: space group Fm-3m, 3 atoms in the primitive cell, 8.11 Å³ per atom, 2.04 g/cm³", "Neighbours: Li has 4 O at 1.99 Å [LiO₄ tetrahedron]. O has 8 Li at 1.99 Å [OLi₈ cube]. The shortest Li–Li distance is 2.30 Å.", "Formation energy: −2.066 eV per atom, from bcc Li (space group Im-3m) and O₂ molecules.", "Magnetism: no moments survive from a start with parallel spins.", "Band gap (optB88-vdW): 5.18 eV, indirect, from Γ to X. The least direct gap is 5.54 eV, at Γ."]}, "run_times": {"this_calculation": ["VASP, optB88-vdW single point, 2 runs (3 atoms): 8 s (9×9×9 k-mesh) and 11 s (6×6×6 k-mesh, spin-polarised, light settings) on 16 vCPUs (AMD EPYC).", "The learned potential PET-OMat, finite-difference Hessian to precondition DFT's relaxation (3 atoms): 12 s on 4 vCPUs (AMD EPYC).", "VASP, optB88-vdW relaxation (3 atoms, 6×6×6 k-mesh, 3 steps): 21 s on 16 vCPUs (AMD EPYC).", "VASP, optB88-vdW single point with band energies (3 atoms, 7×7×7 k-mesh, bands at 121 k-points): 14 s on 16 vCPUs (AMD EPYC).", "Together these used 15 vCPU-minutes."]}}